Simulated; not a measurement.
{"series": "The residual resistivity of aluminides with Ru on sites of the other element, about 12 for each 100 of all the crystal's sites", "what_changes": "the host", "about": "These values are gathered from the members' own records, and the series may have further members that aren't given here. A pair of members is compared in the methods that have both. The methods disagree on it if two put it in opposite orders, each by more than any stated margin, and it's otherwise too close to tell if one is within that margin. Signs are counted likewise. A percentage is null where the mean size is within the margin. Agreement between methods doesn't show that they're right.", "quantities": [{"quantity": "the residual resistivity, in µΩ·cm", "methods_and_checks": ["The Kubo–Greenwood formula on plane-wave DFT in VASP, with our own extrapolation from an added scattering rate η to none, in three random supercells of about 200 sites, with their atoms at rest after relaxations by a learned potential and then PBEsol. The cells' scatter leaves a value unsure by several per cent or more, in all the methods alike, so close members' order is unsure. We didn't calculate whether a crystal would hold so much disorder. We compared about 680 of our results with about 3 defects for each 100 sites, in PBEsol, with the dilute limit by another method and program, which they needn't match exactly. In hosts with ample carriers, about 530 defects with no spin gave a median of 0.99 times that limit, with four fifths between 0.78 and 1.22 times, and all between 0.3 and 2.5. Another 70 weak scatterers, whose limit is under 5 µΩ·cm, gave 0.8 to 2.3 times, and 34 that were run with spin 0.2 to 1.9. In semimetals and other hosts with few carriers, 46 gave 0.1 to 3.3 times. That leaves out the cases that we call unresolved and ten whose guests lay in another place, and no larger amount was compared. The functionals share these errors, so their spread is no bound on them. This method narrowly passed its lab check on crystals. r²SCAN (or PBEsol, for three with moments) was off by a factor of 1.32 on average, where our limit for passing is 1.35, against the measured residual resistivities of 21 crystals with 2 to 26% of vacancies or solutes. It gave 0.6 to 1.3 times the measured value, but 3.5 times for one nitride whose perfect crystal is unstable. It put in the right order all ten pairs that differ only in amount, and whose measured values differ by over 20%. None had interstitials or exchanged atoms, and none was of NiAl, TiN, Ru, Mo, Rh or Ir."], "members": [{"member": "CuAl2 (θ phase), with 11.9 for each 100 of all its sites, which is 36% of its Cu sites", "r²SCAN": 58.2, "PBEsol": 55.3, "LDA": 54.6}, {"member": "NiAl (CsCl type), with 11.8 for each 100 of all its sites, which is 24% of its Ni sites", "r²SCAN": 48.6, "PBEsol": 47.2, "LDA": 47.0}, {"member": "RhAl (CsCl type), with 11.8 for each 100 of all its sites, which is 24% of its Rh sites", "note": "In r²SCAN, PBEsol and LDA the cells differ so much that the value is over 15% unsure. In r²SCAN, PBEsol and LDA a higher range of η moves the value by over 20%.", "r²SCAN": 8.8, "PBEsol": 8.9, "LDA": 8.9}], "agreement": {"margin": 2.0, "all methods": {"on_each_member's_sign": {"agree": 3, "disagree": 0}, "on_each_pair's_order": {"agree": 3, "disagree": 0}}, "PBEsol against r²SCAN": {"on_each_member's_sign": {"agree": 3, "disagree": 0}, "on_each_pair's_order": {"agree": 3, "disagree": 0}, "mean_difference": -1.4, "mean_absolute_difference_as_percent_of_the_mean_size": 3.8, "mean_absolute_difference_in_changes_between_members_as_percent_of_their_mean_size": 6.1}, "LDA against r²SCAN": {"on_each_member's_sign": {"agree": 3, "disagree": 0}, "on_each_pair's_order": {"agree": 3, "disagree": 0}, "mean_difference": -1.7, "mean_absolute_difference_as_percent_of_the_mean_size": 4.6, "mean_absolute_difference_in_changes_between_members_as_percent_of_their_mean_size": 7.5}}}]}